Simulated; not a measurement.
{"formula": "K3Na(NO3)2", "space_group": "P-3m1", "property": "relaxed structure and formation energy", "method": {"name": "r²SCAN", "program": "dft", "known_error": "On oxides and halides in our tests, it missed measured formation enthalpies by 0.07 eV per atom and volumes by 1% on average. Its competing phases and elements may have used any of our builds. Put on one zero, their energies agreed within 0.13 meV per atom in nine of ten, but about one magnetic run in fifty ended in another state."}, "notes": ["A learned potential took the relaxation's first steps, and DFT finished it. No distortion of lower symmetry was looked for, except any that an order of spins or orbitals brings, so the crystal may be unstable against one.", "The hull is built from a list of measured and predicted phases of these elements, in the same method. Most of those were relaxed by a learned potential and then loosely by DFT, which in a few left the potential's cell as it was.", "A label such as K1 counts that element's sites, in the structure's order.", "The formation energy is relative to bcc K, bcc Na, N₂ molecules and O₂ molecules.", "Our list of phases has no other structure of this formula, so none was compared.", "r²SCAN can choose the wrong magnetic order, or give one to a crystal that really has none."], "caution": "Some of these results are doubtful; see the notes after them.", "values": {"formation_energy_eV_per_atom": -1.065, "energy_above_hull_meV_per_atom": 44, "cohesive_energy_eV_per_atom": 3.59, "band_gap_eV": 1.74, "gap_is_direct": false, "least_direct_gap_eV": 1.89, "density_g_per_cm3": 2.41, "volume_Å3_per_atom": 15.15, "magnetic_order": "antiferromagnetic", "kind_of_order_is_decided_in_this_method": true, "net_moment_μB_per_formula_unit": 0.0, "dimensions_of_bonding": 3, "is_polar": false, "nearest_neighbours_Å": {"N–O": 1.33, "Na–O": 2.39, "K–O": 2.72}, "neighbours": {"K1": "6 O at 2.72 Å", "K2": "9 O (6 at 2.80 and 3 at 2.94 Å) and 1 N at 2.91 Å [3 more N at 3.25 Å]", "Na": "6 O at 2.39 Å [NaO₆ octahedron, angles 86 to 94°]", "N": "3 O at 1.33 Å and 1 K at 2.91 Å", "O": "1 N at 1.33 Å, 1 Na at 2.39 Å and 4 K (1 at 2.72, 2 at 2.80 and 1 at 2.94 Å)"}, "shortest_distances_of_other_pairs_Å": {"K–Na": 3.4, "K–K": 3.91}, "lowest_mixture_of_other_formulas": [{"formula": "K3Na3N2O8", "space_group": "Pbcn", "share_of_atoms": 0.444, "formation_energy_eV_per_atom": -1.169, "structure_is_from": "the Materials Project"}, {"formula": "K3NO4", "space_group": "Pnma", "share_of_atoms": 0.356, "formation_energy_eV_per_atom": -1.158, "structure_is_from": "the Materials Project"}, {"formula": "KNO3", "space_group": "Pnma", "share_of_atoms": 0.167, "formation_energy_eV_per_atom": -1.059, "structure_is_from": "the Materials Project"}, {"formula": "N2", "space_group": "Pa-3", "share_of_atoms": 0.033, "formation_energy_eV_per_atom": -0.016, "structure_is_from": "the Materials Project"}], "energy_above_that_mixture_meV_per_atom": 44}, "structure": {"cell": {"a": 5.538, "c": 6.845}, "sites": [["K", "1a", 0, 0, 0], ["K", "2d", "1/3", "2/3", 0.3295], ["Na", "1b", 0, 0, 0.5], ["N", "2d", "1/3", "2/3", 0.7553], ["O", "6i", 0.1974, 0.8026, 0.7141]], "relaxed_in": "r²SCAN", "before_relaxation": {"source": "a calculated one from the Alexandria database", "space_group": "P-3m1", "cell": {"a": 5.626, "c": 6.982}, "sites": [["K", "1a", 0, 0, 0], ["K", "2d", "1/3", "2/3", 0.3248], ["Na", "1b", 0, 0, 0.5], ["N", "2d", "1/3", "2/3", 0.7577], ["O", "6i", 0.198, 0.802, 0.7167]]}}, "notes_on_the_results": {"notes": ["Through its 6 O, Na shares corners with 6 N. Through its 3 O, N shares corners with 3 Na. That count leaves out K.", "The band gap is indirect, from H to Γ. The least direct gap lies at M.", "Where a spin is spread over several atoms, as here, the gap in r²SCAN was typically about half of HSE06's in our tests."]}, "run_times": {"relaxation_and_ground_state": ["The learned potential PET-MAD, first guess at the structure, which DFT may not use (12 atoms): 14 s on 4 vCPUs (AMD EPYC).", "r²SCAN single point, 9 runs: from 9 s (12 atoms, 100 k-points, spin-polarised, light settings) to 32 s (12 atoms, 288 k-points, spin-polarised) on 4 vCPUs (Intel Xeon), summing to 2.9 min.", "r²SCAN single point, 4 runs (24 atoms, 72 k-points, spin-polarised, light settings): 11 to 21 s each on 16 vCPUs (Intel Xeon), summing to 62 s.", "r²SCAN relaxation (12 atoms, 108 k-points, spin-polarised, 7 steps): 10 s on 16 vCPUs (Intel Xeon).", "r²SCAN single point with band energies, 2 runs (12 atoms, 288 k-points, spin-polarised): 9 s (bands at 39 k-points) and 13 s (bands at 13 k-points) on 16 vCPUs.", "Together these used 37 vCPU-minutes."]}}